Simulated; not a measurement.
{"formula": "In7GaP8", "space_group": "F-43m", "property": "point defect", "of": {"defect": "interstitial In"}, "method": {"name": "HSE06 supercell at one k-point, with the atoms held where r²SCAN+rVV10 left them after a search in PBEsol, and corrected for its size", "program": "VASP 6.6.1, with our DFT code for the band gap and the permittivities, and pydefect 0.10.1 for the correction", "known_error": "This sort of defect wasn't checked systematically, but donors' levels deeper than 0.1 eV were 0.3 eV from measured ones on average, and anion vacancies' 0.5 eV."}, "notes": ["Charges from +3 to +1 were calculated, in a supercell of 64 atoms whose images lie 11.7 Å apart. There, at one mean-value k-point, away from Γ, VASP relaxed six defect structures with PBEsol, and then, with r²SCAN+rVV10, the best at each charge that the defect held. A relaxation stops, often at its first step in the second functional, once it is predicted to gain under 4 meV more in the first or 8 meV in the second, and that gain is counted. One that runs out of steps may have up to 50 meV left. The size correction (after Kumagai and Oba) uses a static permittivity of 12.5.", "Only its likeliest places were calculated, so a lower one may have been missed. Only the nearest neighbours are listed, so longer bonds may be left out."], "caution": "Some of these results are doubtful; see the notes after them.", "structure": {"cell": {"a": 11.661}, "sites": [["In", "4a", 0, 0, 0], ["In", "24g", 0.0004, 0.25, 0.25], ["Ga", "4b", 0.5, 0.5, 0.5], ["P", "16e", 0.3804, 0.3804, 0.3804], ["P", "16e", 0.875, 0.875, 0.875]], "relaxed_in": "r²SCAN+rVV10", "starting_structure": "an ordered model of a disordered alloy, made by putting other elements into a structure from the Materials Project or the Crystallography Open Database and relaxing it with the learned potential PET-OMat"}, "values": {"host_band_gap_eV": 1.41, "stable_charges": null, "transition_levels": [{"charges": "+3/+1", "above_valence_band_eV": 0.52, "below_conduction_band_eV": 0.89}, {"charges": "+1/0", "above_valence_band_eV": null, "below_conduction_band_eV": null}]}, "ground_state": {"method": "r²SCAN+rVV10", "program": "our DFT code", "energy_above_hull_meV_per_atom": 14, "magnetic_order": "none"}, "notes_on_the_results": {"notes": ["VASP then ran HSE06 on three of the defect's structures and on the perfect cell, with the atoms held. Those are the states that were stable in r²SCAN or might become so, and the hybrid hasn't tested any other charge. The valence-band top is the perfect cell's highest level, moved by r²SCAN's step from its k-point to the true top, and the gap of 1.4 eV is HSE06's by our DFT code.", "The study in r²SCAN has these doubts. No charge more negative than +1 was calculated. The defect may rearrange again to take more carriers, so which of those are stable isn't known. The hybrid ran only on its structures, so a level beside a charge of 0 isn't settled here either.", "As the Fermi level rises through the gap, the defect's charge seems to go from +3 to +1, then 0. (+3/+1) lies 0.52 eV above the valence-band top and 0.89 eV below the conduction-band bottom. It takes more than one electron at once (negative U), and there the charge +2 lies 0.13 eV higher. (+1/0) is shallow: no supercell had that charge, and a hydrogen-like model with a calculated band mass of 0.11 free-electron masses binds it by under 0.01 eV. No negative state was found to be stable in the gap.", "Counting from the valence-band top, the study from r²SCAN+rVV10's energies, in the same gap, has (+3/+1) at 0.43 eV; (+1/0) shallow, under 0.01 eV from the conduction-band bottom by a hydrogen-like model. Not all of that study's levels are settled.", "At a charge of +3, it has 4 P at 2.54 Å and 1 Ga at 3.09 Å. At a charge of +1, it has 4 P at 2.74 to 2.78 Å and 6 In at 3.02 to 3.07 Å.", "No run was made at a charge of 0, so a deeper state there isn't ruled out. No run was made at a negative charge, since the search stops where PBEsol shows no level of the defect's own for more electrons, so such a state isn't ruled out.", "The remaining notes are on the crystal's structure and ground state.", "At its size, the gap in r²SCAN+rVV10 is typically 20 to 40% too narrow, by our tests, and can be under half the real one."]}, "run_times": {"this_property": ["Our DFT code, r²SCAN single point, 2 runs (16 atoms): 5 s (3×3×3 k-mesh) and 8 s (5×5×5 k-mesh) on 4 vCPUs (AMD EPYC).", "Our DFT code, r²SCAN single point with band energies, 3 runs (16 atoms): from 6 s (3×3×3 k-mesh, bands at 2 k-points) to 12 s (3×3×3 k-mesh, bands at 22 k-points) on 4 vCPUs (AMD EPYC), summing to 28 s.", "Our DFT code, HSE06 single point (16 atoms, 4×4×4 k-mesh): 46 s on 16 vCPUs (AMD EPYC).", "Our DFT code, r²SCAN DFPT Γ-point phonons, permittivity and Born charges with their ground state (16 atoms, 4×4×4 k-mesh, 6×6×6 k-mesh for the density and further k-points of its own for the field's response): 83 s on 16 vCPUs (AMD EPYC).", "pydefect, finite-size charge corrections, 12 runs: 2 s each on 4 vCPUs, summing to 24 s.", "Its runs, timed or not, include those on the perfect crystal, and the semilocal search for the defect's structures."]}}